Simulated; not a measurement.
{"formula": "WCr", "space_group": "Imma", "property": "electric field gradients and quadrupole couplings", "method": {"name": "r²SCAN", "program": "dft", "known_error": "In our tests on 74 crystals, none a known magnet or with a U, 83 quadrupole couplings lay typically 10% from the measured ones, but small ones can be far off, and in four salts with nearly degenerate d orbitals Fe's Mössbauer splittings were mostly 1.6 to 3 times too large."}, "notes": ["The gradients are for atoms at rest. Vzz is the tensor's principal value of largest size. A coupling is the size of eQVzz/h, for the isotope's tabulated quadrupole moment Q (Stone, IAEA, INDC(NDS)-0833, 2021).", "Spin–orbit coupling is left out, which can move the gradients at and beside W. In our tests it moved some heavy elements' by next to nothing, and Bi's in Bi₂Se₃ by over half.", "We haven't compared a gradient at W with measurement, so the known error doesn't cover it.", "The gradients are those of the magnetic state, whose order, uneven filling of the orbitals or slight distortion can give a site a gradient or an asymmetry that the structure's symmetry forbids. Where it makes a site's atoms differ, the largest is given. An NQR line leaves out the hyperfine field of that order, which would split it.", "The remaining notes are on the crystal's structure and ground state.", "r²SCAN puts the magnetic metals Cr, Fe and Co too low in energy beside many of their compounds, so one that has been made can seem unstable, most of all where that element is among its competing phases.", "r²SCAN can give a metal moments that are too large, or that the real one lacks, and can choose the wrong order."], "caution": "Some of these results are doubtful; see the notes after them.", "structure": {"cell": {"a": 3.036, "b": 4.277, "c": 8.588}, "sites": [["W", "4e", 0, 0.25, 0.1234], ["Cr", "4e", 0, 0.25, 0.625]], "relaxed_in": "r²SCAN", "starting_structure": "a calculated one from the Alexandria database"}, "values": {"sites": {"W": {"Vzz_1e21_V_per_m2": 6.31, "asymmetry": 0.02}, "Cr": {"Vzz_1e21_V_per_m2": -1.29, "asymmetry": 0.06, "Vzz_axis": "along b", "isotope": "53Cr", "quadrupole_coupling_size_MHz": 4.68, "highest_NQR_line_MHz": 2.34}}}, "ground_state": {"method": "r²SCAN", "program": "dft", "energy_above_hull_meV_per_atom": 183, "magnetic_order": "antiferromagnetic"}, "notes_on_the_results": {"notes": ["By Löwdin's projections, Cr's d orbitals hold 5.17 electrons, and dxy + dx²−y² − (dxz + dyz)/2 − dz² is −0.05, with z along the axis of Vzz. These counts move charge from anions to cations, so they compare only between sites with like neighbours, and to about 0.03 electron. A positive imbalance makes Vzz more positive, but uneven p orbitals, which aren't counted, often outweigh it.", "At W, a coarser mesh of k-points may change the gradient by up to a quarter, or by 0.04 × 10²¹ V/m² where it is small.", "The remaining notes are on the crystal's structure and ground state.", "Another structure of this formula, one from Alexandria in space group Pm-3m, lies 39 meV per atom below the crystal."]}, "run_times": {"this_property": ["r²SCAN single point with electric field gradients, 2 runs (8 atoms, spin-polarised): 44 s (3,458 k-points) and 44 s (1,650 k-points) on 16 vCPUs (Intel Xeon).", "r²SCAN single point (8 atoms, 800 k-points, spin-polarised): 19 s on 16 vCPUs (Intel Xeon).", "Together these used 29 vCPU-minutes."]}}